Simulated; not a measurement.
{"formula": "ZnInON", "space_group": "Pmc2_1", "property": "spin–orbit splittings at the band edges", "method": {"name": "r²SCAN with spin–orbit coupling", "program": "dft", "known_error": "In our tests on 11 semiconductors with no atom heavier than tellurium, r²SCAN's split-off energies were typically 5% under the measured ones (in Carrier and Wei, arXiv:cond-mat/0403409), while its gaps are usually too narrow, and its spin splittings have had only one test against measurement (Sakano et al., arXiv:1205.3005)."}, "notes": ["The bands, and so the gap, were made self-consistent with spin–orbit coupling, with no atom moved.", "Coordinates of k are in the reciprocal axes of the conventional cell.", "The remaining notes are on the crystal's structure and ground state.", "The gap of an oxide of Zn, Cd, In or tetravalent Sn in r²SCAN is often half the real one."], "values": {"r²SCAN_gap_without_the_coupling_eV": 0.47, "r²SCAN_gap_with_the_coupling_eV": 0.47, "valence_top_at": "near k = (0, 0.04, 0)", "conduction_bottom_at": "Γ", "valence_spin_splitting_meV": 13, "conduction_spin_splitting_meV": 0, "conduction_spin_splitting_coefficient_α_eV_Å": "under 0.05"}, "structure": {"cell": {"a": 3.48, "b": 5.803, "c": 5.474}, "sites": [["Zn", "2a", 0, 0.1532, 0], ["In", "2b", 0.5, 0.3176, 0.4899], ["O", "2b", 0.5, 0.3267, 0.8824], ["N", "2a", 0, 0.1616, 0.3601]], "relaxed_in": "r²SCAN", "starting_structure": "a calculated one from the Open Quantum Materials Database"}, "ground_state": {"method": "r²SCAN", "program": "dft", "energy_above_hull_meV_per_atom": 58, "magnetic_order": "none"}, "notes_on_the_results": {"notes": ["Without the coupling, neither edge is a threefold level that lies clear of the other bands, so no split-off energy is given.", "Spins at the valence edge: the band's two branches lie 13 meV apart. The edge lies 0.045 Å⁻¹ from Γ, where time reversal makes them meet, and 13 meV higher than the band there. That is more than the splitting, so the edge has been moved by something else, and no linear coefficient describes it. Close to Γ the band's branches part by 2αk, with α of 0.82 eV Å along [0 1 0], 0.17 along [1 0 0], and next to nothing at right angles to both, which doesn't count as the edge's.", "Spins at the conduction edge: the band's two branches lie within 1 meV of each other. Near Γ they have no splitting that is linear in k, or one with a coefficient under 0.05 eV Å. The fit gives about 0.040, which is too small to be resolved here."]}, "run_times": {"this_property": ["r²SCAN+SOC single point with band energies (8 atoms, 144 k-points, with a search for the band edges over many further k-points): 18 s on 16 vCPUs (AMD EPYC)."]}}